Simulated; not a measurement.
{"property": "formation energy and charge levels of a defect in a 2D semiconductor or insulator", "host": "monolayer h-BN (honeycomb)", "formula": "BN", "defect": "Y on a site of B", "symbol": "Y_B", "series": ["Atoms on a site of B, in monolayer h-BN, with what is put in changing", "Monolayers with Y on the site of a cation, with the host changing"], "method": "Plane-wave PAW DFT in our DFT code, on a free-standing monolayer that repeats only in its plane, with no symmetry and no vibrations. r²SCAN+rVV10 made 69 rough relaxations in a cell of 50 sites at one k-point, from different sites, remade bonds, random moves and net spins, and from the lowest neutral shapes among 120 relaxations in the learned potential PET-MAD and in another. r²SCAN+rVV10 relaxed the lowest few at each charge in the main cell of 162 sites at Γ, and HSE06, which has no dispersion here, relaxed the lowest few of those, and each charge's shape at the next. r²SCAN+rVV10 also tried HSE06's lowest. rev-vdW-DF2 relaxed only r²SCAN+rVV10's lowest, or failing that HSE06's. Each of these three functionals has its own lattice, which is held. Forces were brought under 0.025 eV/Å. The charges from −2 to +2 were tried. The screened hybrid is a single point on HSE06's structure. It is r²SCAN with a share of exact exchange that follows the sheet's calculated screening, from 18% at short range to 100% at long range. Spin–orbit coupling is only in the values that name it, which are single points with any moment along the normal. Each listed charge's lowest state in the main cell was tested by our DFT code's search for lower electronic states. A charged cell is corrected to a lone defect by our own form of the dielectric-slab correction (after Komsa and others, Phys. Rev. X 4, 031044), with r²SCAN+rVV10's static polarisabilities and the far atoms' potentials.", "lab_check_and_known_error": "This kind missed its lab check for levels, sites and ionisation energies, and passed it for the type of doping. The levels were measured by tunnelling in Mo and W dichalcogenides on substrates, while these sheets are free, and are themselves uncertain by 0.1 to 0.35 eV. With spin–orbit shifts added, HSE06's one-electron levels missed 21 measured depths by 0.30 eV on average (14% of the gap, against a mark of 10%), mostly by being shallower, and ordered 87% of clearly different pairs rightly. Its charge transition levels missed 12 by 0.29 eV (15%), the screened hybrid's by 0.27 (14%), and both ordered only 55% rightly. HSE06 had the measured type of doping in 24 of 26 cases, and the site, shape or spin in 10 of 14, some of them measured on thicker crystals, and two hosts' ionisation energies missed by 3% on average. Before doubtful measurements were set aside those were 25 of 29, 10 of 15 and, for three hosts, 6%. No formation energy was checked against a measurement. In r²SCAN+rVV10, and mostly in Mo and W dichalcogenides, a cell about twice as large moved formation energies and levels by 0.02 eV on average (under 1% of the mean energy or gap), though a shallow carrier's can move by 0.2. In that functional VASP repeated 49 formation energies to 0.02 eV on average (0.7% of their mean size), and 99 levels to under 0.01 eV (0.3% of the gap). In 59 cases from across this kind, a search with three times the starts found an HSE06 state that was over 0.1 eV lower (4% of a typical gap) at 10 of 195 charges, by up to 0.85 eV, though at none in a Mo or W dichalcogenide.", "definitions": "A defect counts as named while its guests stay near their sites and no other atom leaves its own by most of a bond. Other defects of the same atoms, such as swaps, weren't searched in full. Charge transition levels are thermodynamic, between the lowest shapes and spins found at each charge, and include the weakly screened energy of charging a sheet in vacuum. Of the band gaps, only the screened hybrid's and G₀W₀'s have that energy too, so a level just beyond another method's edge (a negative depth) can be inside a free sheet's gap. The screened hybrid's depths can be a few tenths of an eV too large, as its gap is mostly wider than G₀W₀'s and lacks spin–orbit coupling. A substrate or a dielectric would narrow the gap, and make donors and acceptors shallower. A carrier spreads over the cell if its mean weight on the outer half of the atoms is over 60% of that on all. A charge that is only such a carrier isn't counted, and a method that doesn't hold a charge has no value for its levels. A defect that is positive at mid-gap acts as a donor, and one that is negative as an acceptor, while a neutral one may still be a deep trap. There two charges are given where a level lies within 0.1 eV, and a neutral defect's spread carrier counts as given up. The screening length is 2π times the in-plane polarisability. One-electron levels are Kohn–Sham eigenvalues above that method's valence band, aligned by the far atoms with no charge correction. They're among the ten bands on either side of the last filled one, less those that spread over the cell. Without spin or spin–orbit coupling each holds two electrons. HSE06's solid reservoirs have r²SCAN+rVV10's cells, which are scaled to its own minimum unless they hold layers, chains or molecules. In a limit that is rich in one of the host's elements, the monolayer sets the other's, and no further compound is considered. A method in which the monolayer is unstable against its elements has no such limits. Heights count from the bent sheet, and nearest atoms are in Å from the defect's middle, with z along the normal. Moments are Hirshfeld's. A small v is a vacancy.", "notes": ["The bottom of this sheet's conduction band is a weakly bound state near the vacuum level, so depths from it are less sure.", "Y_B(+1) bends or strains the whole cell, so its energy depends on the cell's size.", "Y_B(-1) bends or strains the whole cell, so its energy depends on the cell's size.", "At the charge +2, HSE06 didn't hold a further hole at the defect.", "In HSE06 the level to the charge -2 lies well inside the conduction band, and isn't listed."], "host_values": {"lattice_constants_Å": {"HSE06": [2.495], "r²SCAN+rVV10": [2.499], "rev-vdW-DF2": [2.509]}, "bonds_in_HSE06_Å": {"B–N": [1.44]}, "band_gap_eV": {"HSE06": 5.67, "screened hybrid": 7.72, "r²SCAN+rVV10": 5.21, "rev-vdW-DF2": 4.36, "r²SCAN+rVV10 with spin–orbit coupling": 5.21, "G₀W₀ from r²SCAN, on HSE06's structure": 7.34}, "valence_band_from_the_vacuum_eV": {"HSE06": -6.57, "screened hybrid": -7.85, "r²SCAN+rVV10": -6.04, "rev-vdW-DF2": -5.97, "r²SCAN+rVV10 with spin–orbit coupling": -6.04}, "static_screening_length_in_r²SCAN+rVV10_Å": 8.6, "formation_energy_eV_per_formula_unit": {"HSE06": -2.67, "r²SCAN+rVV10": -2.69, "rev-vdW-DF2": -2.55}}, "formation_energy_when_neutral_eV": {"caution": "Some of these results are doubtful; see the notes after them.", "from hcp Y and α-B": {"HSE06": 2.93, "r²SCAN+rVV10": 2.77, "rev-vdW-DF2": 2.69}, "on the two limits": "They are lower bounds, since a guest's own compounds with the host's elements may form first, which can raise them by several eV.", "B-rich, with Y from hcp Y": {"HSE06": 2.93, "r²SCAN+rVV10": 2.77, "rev-vdW-DF2": 2.69}, "N-rich, with Y from hcp Y": {"HSE06": 0.26, "r²SCAN+rVV10": 0.08, "rev-vdW-DF2": 0.14}, "notes_on_the_results": {"caution": ["The defect bends or strains the whole cell, so its energies depend on the cell's size, and a substrate would change them."]}}, "charge_with_the_Fermi_level_at_mid_gap": {"HSE06": "0", "screened hybrid": "0", "r²SCAN+rVV10": "0", "rev-vdW-DF2": "0"}, "charges_stable_within_the_gap": {"HSE06": [0, -1], "screened hybrid": [1, 0, -1]}, "charge_transition_levels": [{"transition": "(+1/0)", "from_the_vacuum_eV": {"HSE06": -7.04, "screened hybrid": -7.18}, "above_the_valence_band_eV": {"HSE06": -0.47, "screened hybrid": 0.67}, "below_the_conduction_band_eV": {"HSE06": 6.14, "screened hybrid": 7.05}}, {"transition": "(0/-1)", "caution": "Some of these results are doubtful; see the notes after them.", "from_the_vacuum_eV": {"HSE06": -1.82, "screened hybrid": -1.89, "r²SCAN+rVV10": -1.84, "rev-vdW-DF2": -1.99, "r²SCAN+rVV10 with spin–orbit coupling": -1.84}, "above_the_valence_band_eV": {"HSE06": 4.75, "screened hybrid": 5.95, "r²SCAN+rVV10": 4.2, "rev-vdW-DF2": 3.99, "r²SCAN+rVV10 with spin–orbit coupling": 4.2}, "below_the_conduction_band_eV": {"HSE06": 0.92, "screened hybrid": 1.77, "r²SCAN+rVV10": 1.0, "rev-vdW-DF2": 0.38, "r²SCAN+rVV10 with spin–orbit coupling": 1.01}, "notes_on_the_results": {"caution": ["In HSE06, the screened hybrid, r²SCAN+rVV10, rev-vdW-DF2 and r²SCAN+rVV10 with spin–orbit coupling electrons reach far into the cell's vacuum, so that state may not be bound."]}}], "agreement_of_the_methods": "HSE06, r²SCAN+rVV10 and rev-vdW-DF2 agree on the sign of the formation energy from the elements, and span 0.24 eV, or 8% of the largest. HSE06, screened hybrid, r²SCAN+rVV10 and rev-vdW-DF2 agree on its charge at mid-gap. From the vacuum, the 2 functionals' (+1/0) levels span 0.14 eV, or 2% of HSE06's gap. From the vacuum, the 4 functionals' (0/-1) levels span 0.17 eV, or 3% of HSE06's gap.", "states": [{"charge": 1, "method": "HSE06", "net_spin_μB": 1, "structure": "One Y lies 1.61 Å along the normal and 0.07 Å sideways from a site of B, with 3 N at 2.07 (×2) and 2.21 Å and 6 B at 2.99 (×2), 3.09 (×2) and 3.17 (×2) Å. The sheet bends by 0.8 Å across the cell.", "largest_moments_μB": ["N 0.49", "N 0.05"], "Bader_charges_e": ["Y +2.04"], "one_electron_levels_in_the_gap_eV": {"HSE06": ["3.47: up, empty, 81% on Y, 13% on N, 6% on B", "4.45: up, empty, 72% on Y, 19% on N, 8% on B", "4.70: up, empty, 65% on Y, 22% on N, 13% on B", "4.84: up, empty, 57% on Y, 26% on N, 17% on B", "4.92: up, empty, 58% on Y, 25% on N, 17% on B", "5.03: up, empty, 51% on Y, 26% on N, 23% on B", "0.33: down, empty, 82% on N, 14% on B", "3.47: down, empty, 82% on Y, 12% on N, 6% on B", "4.57: down, empty, 69% on Y, 20% on N, 11% on B", "4.70: down, empty, 65% on Y, 22% on N, 14% on B", "4.85: down, empty, 57% on Y, 26% on N, 17% on B", "4.93: down, empty, 57% on Y, 25% on N, 18% on B", "5.05: down, empty, 51% on Y, 27% on N, 22% on B"]}, "charge_correction_eV": 1.03, "nearest_atoms": ["Y 0.00 -0.04 2.40", "N 0.00 1.65 0.98", "N -1.42 -0.76 1.07", "N 1.43 -0.76 1.09", "B -1.28 2.24 0.59", "B 1.29 2.24 0.60", "B -1.29 -2.15 0.72", "B 1.30 -2.15 0.73", "B -2.56 0.01 0.66", "B 2.56 0.01 0.68", "N -2.50 1.47 0.58", "N 2.51 1.47 0.59", "N 0.00 -2.84 0.72"]}, {"charge": 0, "method": "HSE06", "net_spin_μB": 0, "structure": "One Y lies 1.53 Å along the normal from a site of B, with 3 N at 2.08 Å and 6 B at 3.04 Å. The sheet bends by 1.0 Å across the cell.", "Bader_charges_e": ["Y +1.99"], "one_electron_levels_in_the_gap_eV": {"HSE06": ["0.11 (×2): filled, 87% on N, 11% on B", "4.01: empty, 81% on Y, 13% on N, 6% on B", "5.35 (×2): empty, 53% on Y, 28% on N, 19% on B"], "r²SCAN+rVV10 with spin–orbit coupling": ["0.12 (×4): filled", "3.65 (×2): empty", "4.81 (×2): empty", "4.84 (×2): empty", "5.07 (×4): empty", "5.11 (×2): empty"]}, "nearest_atoms": ["Y 0.00 0.00 2.42", "N 0.00 1.66 1.15", "N -1.44 -0.83 1.16", "N 1.44 -0.83 1.16", "B -1.25 2.22 0.77", "B 1.25 2.22 0.77", "B 2.55 -0.03 0.77", "B -2.55 -0.03 0.77", "B 1.30 -2.19 0.78", "B -1.30 -2.19 0.78", "N 2.50 1.44 0.74", "N -2.50 1.44 0.73", "N 0.00 -2.89 0.74"]}, {"charge": -1, "method": "HSE06", "net_spin_μB": 1, "structure": "One Y lies 1.65 Å along the normal from a site of B, with 3 N at 2.14 Å and 6 B at 3.08 Å. The sheet bends by 1.0 Å across the cell.", "largest_moments_μB": ["Y 0.89"], "Bader_charges_e": ["Y +1.28"], "one_electron_levels_in_the_gap_eV": {"HSE06": ["0.30: up, filled, 86% on N, 11% on B", "0.78 (×2): up, filled, 81% on N, 16% on B", "4.27: up, filled, 83% on Y, 11% on N, 6% on B", "0.31: down, filled, 86% on N, 11% on B", "0.79 (×2): down, filled, 81% on N, 16% on B"], "r²SCAN+rVV10 with spin–orbit coupling": ["0.31 (×2): filled", "0.83 (×4): filled", "3.85: filled", "4.79: empty", "5.18 (×2): empty"]}, "charge_correction_eV": 1.03, "nearest_atoms": ["Y 0.00 0.00 2.55", "N 1.43 -0.83 1.19", "N -1.43 -0.83 1.19", "N 0.00 1.65 1.19", "B -1.24 2.21 0.80", "B 1.30 -2.18 0.80", "B 2.53 -0.04 0.80", "B 1.24 2.21 0.80", "B -2.53 -0.04 0.80", "B -1.30 -2.18 0.80", "N 2.50 1.44 0.75", "N 0.00 -2.89 0.75", "N -2.50 1.44 0.75"]}], "run_times": ["r²SCAN+rVV10 single point in our DFT code (50 atoms): 9 s on 4 vCPUs (AMD EPYC).", "r²SCAN+rVV10 rough relaxations of the search, up to eight in turn, in our DFT code, 15 runs (50 atoms): 19 to 1,659 s each on 4 vCPUs (AMD EPYC 9755).", "relaxations with a learned potential, and not DFT (50 atoms): 8 s on one shared H100.", "relaxations with the learned potential PET-MAD, and not DFT (50 atoms): 133 s on 16 vCPUs (AMD EPYC).", "r²SCAN+rVV10 single point in our DFT code, 4 runs (162 atoms): 28 to 116 s each on 16 vCPUs (AMD EPYC, AMD EPYC 9755, Intel Xeon 6975P-C).", "r²SCAN+rVV10 relaxation in our DFT code, 5 runs (162 atoms): 111 to 1,229 s each on 16 vCPUs (AMD EPYC 9755, Intel Xeon 6975P-C).", "HSE06 single point in our DFT code (162 atoms): 16 s on one H200.", "HSE06 relaxation in our DFT code, 6 runs (162 atoms): 14 to 41 s each on one H100.", "HSE06 search for a lower electronic state in our DFT code, 4 runs (162 atoms): 31 to 171 s each on one H100.", "screened hybrid single point in our DFT code (162 atoms): 33 s on one H200.", "screened hybrid single point with a search for a lower electronic state in our DFT code, 4 runs (162 atoms): 39 to 92 s each on one H100.", "rev-vdW-DF2 single point in our DFT code (162 atoms): 27 s on 16 vCPUs (AMD EPYC).", "rev-vdW-DF2 relaxation with a search for a lower electronic state in our DFT code, 4 runs (162 atoms): 156 to 673 s each on 16 vCPUs (AMD EPYC 9755, Intel Xeon 6975P-C).", "r²SCAN+rVV10 search for a lower electronic state in our DFT code, 3 runs (162 atoms): 222 to 4,880 s each on 16 vCPUs (AMD EPYC 9755, Intel Xeon 6975P-C).", "r²SCAN+rVV10 spin–orbit single point in our DFT code (162 atoms): 14 s on one H200.", "r²SCAN+rVV10 spin–orbit single point with a search for a lower electronic state in our DFT code, 2 runs (162 atoms): 14 to 29 s each on one H100."]}